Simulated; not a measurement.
{"formula": "LiCuVO4", "space_group": "Imma", "property": "surface energy and band edges", "of": {"face": "(0 1 3)", "terminations": ["O, with Cu at 0.43 Å and 2 O at 1.09 Å beneath it as cut", "O, with 2 O at 1.09 Å beneath it as cut"]}, "method": {"name": "r²SCAN on a slab", "program": "dft"}, "notes": ["The cut isn't flat, but goes round some atoms.", "The cut breaks 14.7 Li–O (2.08 to 2.20 Å) and 12.9 Cu–O (1.96 to 2.39 Å) bonds per nm², for the two new faces together.", "The slab's two sides differ, so its energy and stress are their means, and any pair of numbers is in the order of the terminations.", "The slab is bare and stoichiometric. A learned potential (PET-OMat) chose its cut.", "The remaining notes are on the crystal's structure and ground state.", "r²SCAN can choose the wrong magnetic order, or give one to a crystal that really has none."], "caution": "Some of these results are doubtful; see the notes after them.", "structure": {"cell": {"a": 5.638, "b": 5.739, "c": 8.764}, "sites": [["Li", "4c", 0.25, 0.25, 0.25], ["Cu", "4a", 0, 0, 0], ["V", "4e", 0, 0.25, 0.6164], ["O", "8h", 0, 0.0137, 0.7269], ["O", "8i", 0.2366, 0.25, -0.001]], "relaxed_in": "r²SCAN", "starting_structure": "a measured one from the Crystallography Open Database", "slab": {"atoms": 84, "thickness_A": 15.6, "surface_cell": {"a": 5.64, "b": 10.06, "gamma": 106.3}}}, "values": {"mean_surface_energy_J_per_m2": null, "ionisation_energy_eV": null, "electron_affinity_eV": null}, "ground_state": {"method": "r²SCAN", "program": "dft", "energy_above_hull_meV_per_atom": 5, "magnetic_order": "antiferromagnetic"}, "notes_on_the_results": {"notes": ["As cut, the slab has an electric field inside, from a polar cut or from charge that passes between its sides, and it wasn't relaxed. Another termination of this face needn't have one. Such a field tilts a slab's levels, and makes its energy depend on its thickness. So its figures are unreliable, and none is given as a value.", "The remaining notes are on the crystal's structure and ground state.", "Learned potentials relaxed some other structures of this formula and put them higher, and DFT didn't calculate them, so one may still be lower.", "Without a U, the gap in r²SCAN of a compound with moments on an open d shell can be several times too narrow."], "on_the_method": {"known_error": "None applies, since it gives no value."}}, "run_times": {"this_property": ["The learned potential PET-OMat, first guess at the structure, which DFT may not use (28 atoms): 11 s on 4 vCPUs (Intel Xeon).", "The learned potential PET-OMat, screening and relaxations of candidate slabs, 7 runs: from 8 s (at most 96 atoms) to 8.1 min (at most 200 atoms, 6 faces) on 16 vCPUs, summing to 26 min.", "r²SCAN relaxation in a fixed cell, 6 runs (spin-polarised, cell with vacuum): from 84 s (84 atoms, 6 k-points, 6 steps) to 18 min (252 atoms, 4 k-points, 6 steps) on 16 vCPUs, summing to 51 min.", "r²SCAN single point (84 atoms, 8 k-points, spin-polarised, cell with vacuum): 5 s on one H100 GPU.", "r²SCAN single point, 2 runs (28 atoms, spin-polarised): 89 s (48 k-points) and 2.9 min (126 k-points) on 4 vCPUs (Intel Xeon).", "r²SCAN single point, 12 runs (spin-polarised): from 9 s (28 atoms, 40 k-points) to 32 min (224 atoms, 9 k-points, cell with vacuum) on 16 vCPUs, summing to 78 min.", "r²SCAN single point (252 atoms, 9 k-points, spin-polarised, cell with vacuum): 16 min on 32 vCPUs (Intel Xeon).", "r²SCAN single point with band energies, 2 runs (spin-polarised, cell with vacuum): 11 min (140 atoms, 8 k-points, bands at 22 k-points) and 42 min (224 atoms, 9 k-points, bands at 14 k-points) on 16 vCPUs (Intel Xeon).", "r²SCAN single point with band energies (28 atoms, 24 k-points, bands at 1 k-point, spin-polarised): 52 s on 4 vCPUs (Intel Xeon).", "r²SCAN single point with band energies (252 atoms, 9 k-points, bands at 14 k-points, spin-polarised, cell with vacuum): 23 min on 32 vCPUs (Intel Xeon).", "HSE06 single point with band energies (28 atoms, 24 k-points, bands at 1 k-point, spin-polarised): 62 s on 16 vCPUs (Intel Xeon).", "HSE06 single point, 2 runs (spin-polarised, cell with vacuum): 5.5 min (84 atoms, 6 k-points) and 39 min (140 atoms, 4 k-points) on 16 vCPUs.", "HSE06 single point, out of memory (168 atoms, 4 k-points, spin-polarised, cell with vacuum): 2.1 min on 16 vCPUs (Intel Xeon).", "Together these used 90 vCPU-hours and 5 s of an H100.", "These runs were for 4 cuts of its faces together."]}}